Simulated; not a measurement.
{"formula": "Mn2VO9", "space_group": "P2_1", "property": "band gap", "method": {"name": "HSE06, without phonons or spin–orbit coupling", "program": "dft", "known_error": "In our tests on 44 magnetic insulators of 3d metals, HSE06 missed the measured gap, mostly an edge of absorption, by 0.7 eV on average, and was usually too wide."}, "notes": ["Whether the gap is direct is judged in the zone of the magnetic cell, which is twice as large as the crystal's primitive cell and folds its bands.", "The remaining notes are on the crystal's structure and ground state.", "r²SCAN+U+rVV10 can choose the wrong magnetic order, or give one to a crystal that really has none.", "With a U, an order of the d orbitals can distort a crystal far more than it really does."], "values": {"band_gap_eV": 1.96, "gap_type": "indirect", "least_direct_gap_eV": 2.1, "sizes_of_the_largest_moments_within_atomic_spheres_μB": {"Mn": 0.84, "O": 0.11}}, "structure": {"cell": {"a": 5.194, "b": 8.886, "c": 7.492, "beta": 109.95}, "sites": [["Mn", "2a", 0.0064, 0, 0.4797], ["Mn", "2a", 0.2721, 0.1694, 0.0672], ["V", "2a", 0.3717, 0.5878, 0.2349], ["O", "2a", 0.0329, 0.6626, 0.6038], ["O", "2a", 0.0634, 0.6218, 0.0304], ["O", "2a", 0.1084, 0.3826, 0.6831], ["O", "2a", 0.1464, 0.4839, 0.3619], ["O", "2a", 0.3048, 0.3461, 0.0898], ["O", "2a", 0.3338, 0.9666, 0.5862], ["O", "2a", 0.4022, 0.1071, 0.9018], ["O", "2a", 0.4026, 0.0767, 0.2533], ["O", "2a", 0.4153, 0.7387, 0.3489]], "relaxed_in": "r²SCAN+U+rVV10 (U = 1.7 eV on Mn and 1 eV on V)", "starting_structure": "a guess, made by putting other elements into another crystal's structure, and relaxing or resizing it with learned potentials"}, "ground_state": {"method": "r²SCAN+U+rVV10", "program": "dft", "energy_above_hull_meV_per_atom": 409, "band_gap_eV": 0.86, "magnetic_order": "antiferromagnetic"}, "notes_on_the_results": {"notes": ["The remaining notes are on the crystal's structure and ground state.", "The crystal's relaxation began in space group Cmc2_1 with 24 atoms in the primitive cell, and didn't keep that symmetry."]}, "run_times": {"this_property": ["HSE06 single point with band energies (48 atoms, 12 k-points, bands at 7 k-points, spin-polarised): 97 s on 32 vCPUs (AMD EPYC)."]}}